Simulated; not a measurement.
{"material": "amorphous SiO₂/largely crystalline HfO₂ with an oxide layer of 75% Y and 25% W", "family": "dipole layers between amorphous silica and largely crystalline hafnia", "design": {"dopant": "Y", "codopant": "W", "share": 25}, "added_cations_1e14_per_cm2": {"W": 1.81, "Y": 5.44}, "method": "Learned potentials made this structure. NEP89 quenched the two films, and PET-MAD relaxed them, and then, with every mass set to 25 u, melted the middle of the stack at 5000 K, held it at 3200 K for 4.5 ps, cooled it to 1400 K in 9 ps and then to 100 K, and relaxed it. r²SCAN at 500 eV (PAW, Γ point, dipole correction) then relaxed it for up to 12 steps, towards 0.12 eV/Å. Atoms tagged 0 stayed where the potentials put them, and those tagged 2 moved as one body. The undoped stacks' and crystalline oxides' values were calculated beforehand in the DFT code, with the same PAW files. A threshold shift is the vacuum step of a blank, which is the same stack with a layer of HfO₂, less this stack's.", "check_against_measurements": "This method missed its check: for six elements, differences between mean shifts were 0.32 V off, where 0.25 was allowed and predicting no change gives 0.44. That supports a large change's direction, and not its size. The other quantities are unchecked. No measured shift was compared for W. Measured with Y alone, in other stacks: −0.14 V for 0.1 nm of its oxide, and −0.22 V for 0.7 nm (Zheng et al., IEEE Transactions on Electron Devices, 2022).", "limits": "There is no silicon channel, gate metal or fixed charge, and the layer was put at the interface by hand. The potentials have no explicit long-range electrostatics. PET-MAD's energies favour large dipoles more than r²SCAN's do, so it probably exaggerates differences between layers. The slab's free faces can set its gap. The melt's height is fixed by an assumed volume for each oxide, which the added thickness mostly repeats.", "note": "This is one small glass. Its step scatters from glass to glass by 0.6 to 1.2 V, depending on the layer, so only the mean of many is a prediction. A state's shares are as the DFT code divides it among the atoms, and another division would give other shares.", "zero_of_the_shifts": "The blank only adds HfO₂ to HfO₂, which should shift nothing, yet its vacuum step lies 0.26 ± 0.05 V from that of the stack with no layer, for an unknown cause. So the zero of these shifts is unsure by about that much, and those from the blank were mostly more negative than the measured ones.", "threshold_shift_of_all_cells_V": {"mean": -0.401, "standard_error": 0.072, "cells": 128, "mean_from_the_stack_with_no_layer": -0.137}, "r2SCAN": {"vacuum_step_hafnia_less_silica_eV": -2.013, "slab_gap_eV": 2.524, "highest_filled_state_shares": {"O": 0.93, "Si": 0.04, "Hf": 0.0, "Y": 0.03, "W": 0.0}, "lowest_empty_state_shares": {"O": 0.36, "Si": 0.01, "Hf": 0.05, "Y": 0.02, "W": 0.56}, "threshold_shift_V": 1.245, "largest_force_left_eV_per_angstrom": 0.068, "dopants": {"W": {"effective_coordination_number": 4.74, "oxygen_bond_angstrom": 1.84, "share_of_its_oxygens_on_Si": 0.1, "share_of_its_oxygens_on_Hf": 0.7}, "Y": {"effective_coordination_number": 5.05, "oxygen_bond_angstrom": 2.244, "share_of_its_oxygens_on_Si": 0.65, "share_of_its_oxygens_on_Hf": 0.38}}, "Si_O_Si_bridges": 40, "oxygens_on_one_Si": 16, "O_O_bonds": 0}, "structure_from_the_learned_potentials": {"cell_angstrom": [10.5, 10.5, 30.0], "elements": "O Si Si O O Si Si O O Si O O O O O O Si Si O O O O O Si O O O O O Si O O Si Si Si O O O O O Si O Si O O Si O Si O O O O O O Si Si Si O Si O Si O O O O O Si Si Si O O O O O Hf O O O O O Hf O Hf O Hf O O O O Hf O O O O O Hf O Hf Hf O Hf O O Hf Hf O O O O Hf O O Hf O O Hf Hf O Hf Hf O Hf Hf O O O Hf O O O O Hf O Hf O O Hf Hf O O O O O O Y O O O O O Y O O O Y Y O W Y O O Y O O O W O", "tags": "10001001011011011111001100001111101001110010110010011001110010110010011122221221212122121122222112222121121211221221121211111121211221122211111111111111111111111111111", "positions_angstrom": [[8.143, 2.947, 11.093], [0.858, 0.258, 6.739], [0.683, 7.931, 6.391], [0.767, 7.976, 8.021], [0.058, 10.403, 14.959], [5.648, 7.048, 6.646], [1.409, 3.101, 6.804], [2.156, 7.243, 12.559], [6.904, 7.275, 5.593], [4.224, 2.724, 11.999], [2.355, 10.114, 13.743], [8.52, 2.298, 8.267], [6.559, 4.542, 16.42], [6.141, 3.303, 18.629], [2.857, 6.079, 8.111], [5.505, 3.682, 11.609], [0.852, 0.057, 13.478], [6.1, 3.055, 16.933], [8.029, 0.043, 11.509], [0.573, 4.3, 13.368], [10.346, 3.455, 6.546], [1.143, 9.414, 5.857], [4.592, 2.666, 16.403], [9.202, 9.448, 11.293], [4.306, 6.373, 5.99], [8.108, 4.556, 7.045], [7.948, 8.412, 7.678], [8.141, 2.042, 5.793], [5.356, 9.946, 11.814], [7.545, 2.534, 9.607], [7.649, 5.511, 11.804], [1.672, 8.486, 10.366], [6.51, 8.639, 14.983], [8.178, 8.204, 6.057], [6.502, 10.453, 10.85], [1.36, 10.481, 8.262], [1.685, 6.778, 5.863], [3.398, 2.037, 10.713], [6.476, 9.325, 9.668], [10.321, 9.635, 12.522], [8.206, 0.493, 6.347], [6.148, 6.028, 7.794], [7.122, 3.886, 11.986], [6.993, 0.261, 7.442], [1.852, 5.849, 10.383], [1.252, 3.113, 12.491], [1.627, 2.932, 8.391], [8.802, 3.104, 6.87], [9.985, 9.604, 9.869], [5.395, 8.51, 7.375], [6.852, 3.969, 9.296], [1.115, 3.195, 10.875], [4.336, 6.752, 10.405], [9.749, 0.4, 6.861], [2.838, 5.842, 6.517], [2.4, 3.066, 9.845], [8.645, 6.508, 10.913], [4.451, 6.103, 13.684], [6.639, 9.308, 8.11], [1.596, 1.596, 6.171], [1.288, 7.093, 11.204], [2.412, 4.269, 6.231], [6.462, 7.838, 13.563], [6.479, 1.363, 9.965], [9.667, 7.594, 5.868], [8.064, 9.692, 5.352], [3.297, 5.813, 9.647], [0.899, 9.18, 9.112], [7.376, 5.182, 8.362], [8.376, 6.06, 9.356], [10.23, 6.595, 11.35], [3.541, 4.207, 9.661], [4.613, 6.556, 22.836], [4.283, 8.306, 24.647], [3.134, 10.056, 24.221], [7.092, 4.806, 24.601], [8.699, 6.071, 19.385], [9.536, 8.309, 24.645], [7.134, 10.06, 22.642], [2.877, 3.551, 12.74], [0.47, 1.307, 23.115], [0.878, 6.519, 18.867], [5.727, 4.806, 23.123], [8.656, 5.945, 15.21], [3.137, 3.056, 24.219], [1.839, 4.812, 24.597], [1.408, 4.241, 15.962], [7.14, 6.55, 22.64], [3.659, 5.041, 17.479], [6.9, 10.015, 20.542], [4.61, 3.056, 22.828], [4.609, 10.059, 22.837], [9.862, 6.56, 22.832], [1.838, 1.307, 24.587], [9.535, 4.812, 24.648], [2.754, 3.238, 17.188], [8.139, 0.986, 19.883], [8.39, 6.557, 24.225], [5.725, 1.309, 23.126], [9.533, 1.302, 24.643], [8.389, 3.058, 24.23], [3.179, 8.318, 20.172], [1.885, 3.06, 22.635], [2.148, 3.013, 20.539], [0.962, 0.063, 16.927], [7.14, 3.057, 22.643], [0.6, 1.698, 20.914], [9.861, 3.061, 22.839], [6.151, 6.326, 18.765], [10.241, 4.807, 19.099], [9.855, 10.057, 22.826], [7.094, 8.306, 24.593], [4.687, 4.813, 19.1], [1.885, 10.054, 22.634], [1.889, 6.556, 22.635], [7.092, 2.885, 20.449], [7.145, 6.748, 20.496], [4.279, 1.311, 24.647], [1.967, 6.701, 20.577], [3.137, 6.556, 24.222], [0.78, 4.764, 20.92], [9.947, 1.526, 19.278], [10.106, 8.235, 18.948], [3.075, 0.891, 20.504], [8.835, 7.755, 17.393], [9.587, 4.844, 17.167], [0.476, 4.811, 23.12], [1.016, 3.121, 18.723], [1.842, 8.309, 24.592], [4.657, 1.762, 13.175], [0.236, 10.169, 18.975], [8.388, 10.056, 24.223], [7.091, 1.311, 24.602], [7.664, 6.159, 17.262], [5.918, 8.253, 21.049], [4.282, 4.802, 24.642], [0.474, 8.31, 23.117], [5.723, 8.308, 23.123], [3.299, 5.092, 20.502], [5.952, 1.353, 21.057], [6.211, 4.767, 20.895], [3.56, 2.979, 19.07], [9.445, 3.17, 14.97], [2.81, 10.123, 17.984], [2.444, 5.572, 13.947], [8.253, 8.57, 20.004], [0.793, 1.633, 13.006], [9.882, 1.288, 17.21], [8.94, 3.364, 19.766], [5.318, 10.065, 19.203], [6.47, 5.667, 14.293], [0.566, 6.391, 14.839], [7.934, 9.474, 15.122], [5.247, 9.59, 15.215], [3.97, 0.729, 14.835], [9.752, 8.092, 15.374], [6.549, 7.326, 16.041], [10.194, 4.731, 15.325], [8.566, 1.179, 15.362], [0.466, 8.024, 20.914], [8.321, 8.061, 11.286], [4.543, 7.911, 12.24], [7.188, 3.718, 13.564], [7.05, 1.84, 16.598], [0.619, 8.623, 16.984], [3.566, 9.986, 19.558], [2.262, 1.467, 16.234]]}, "structure_after_r2SCAN": {"cell_angstrom": [10.5, 10.5, 30.0], "elements": "O Si Si O O Si Si O O Si O O O O O O Si Si O O O O O Si O O O O O Si O O Si Si Si O O O O O Si O Si O O Si O Si O O O O O O Si Si Si O Si O Si O O O O O Si Si Si O O O O O Hf O O O O O Hf O Hf O Hf O O O O Hf O O O O O Hf O Hf Hf O Hf O O Hf Hf O O O O Hf O O Hf O O Hf Hf O Hf Hf O Hf Hf O O O Hf O O O O Hf O Hf O O Hf Hf O O O O O O Y O O O O O Y O O O Y Y O W Y O O Y O O O W O", "tags": "10001001011011011111001100001111101001110010110010011001110010110010011122221221212122121122222112222121121211221221121211111121211221122211111111111111111111111111111", "positions_angstrom": [[8.172, 2.901, 11.053], [0.858, 0.258, 6.739], [0.683, 7.931, 6.391], [0.767, 7.976, 8.021], [-0.014, 10.458, 14.738], [5.648, 7.048, 6.646], [1.409, 3.101, 6.804], [2.127, 7.282, 12.555], [6.904, 7.275, 5.593], [4.24, 2.762, 11.951], [2.329, 10.151, 13.58], [8.52, 2.298, 8.267], [6.508, 4.563, 16.145], [6.084, 3.317, 18.316], [2.857, 6.079, 8.111], [5.516, 3.743, 11.583], [0.833, 0.098, 13.302], [6.038, 3.074, 16.627], [7.989, 0.026, 11.482], [0.564, 4.376, 13.216], [10.346, 3.455, 6.546], [1.143, 9.414, 5.857], [4.519, 2.702, 16.131], [9.163, 9.446, 11.202], [4.306, 6.373, 5.99], [8.108, 4.556, 7.045], [7.948, 8.412, 7.678], [8.141, 2.042, 5.793], [5.282, 10.022, 11.765], [7.539, 2.527, 9.576], [7.688, 5.466, 11.78], [1.657, 8.505, 10.375], [6.467, 8.643, 14.715], [8.178, 8.204, 6.057], [6.459, 10.475, 10.82], [1.36, 10.481, 8.262], [1.685, 6.778, 5.863], [3.419, 2.063, 10.676], [6.466, 9.326, 9.666], [10.314, 9.638, 12.393], [8.206, 0.493, 6.347], [6.148, 6.028, 7.794], [7.153, 3.838, 11.933], [6.993, 0.261, 7.442], [1.879, 5.869, 10.389], [1.27, 3.157, 12.4], [1.627, 2.932, 8.391], [8.802, 3.104, 6.87], [9.95, 9.608, 9.792], [5.395, 8.51, 7.375], [6.852, 3.969, 9.296], [1.144, 3.255, 10.803], [4.344, 6.801, 10.374], [9.749, 0.4, 6.861], [2.838, 5.842, 6.517], [2.436, 3.094, 9.801], [8.659, 6.487, 10.882], [4.413, 6.174, 13.591], [6.639, 9.308, 8.11], [1.596, 1.596, 6.171], [1.283, 7.1, 11.2], [2.412, 4.269, 6.231], [6.439, 7.84, 13.299], [6.449, 1.382, 9.942], [9.667, 7.594, 5.868], [8.064, 9.692, 5.352], [3.315, 5.84, 9.636], [0.899, 9.18, 9.112], [7.376, 5.182, 8.362], [8.394, 6.043, 9.335], [10.234, 6.577, 11.332], [3.576, 4.237, 9.652], [4.574, 6.588, 22.495], [4.244, 8.337, 24.306], [3.095, 10.087, 23.88], [7.053, 4.838, 24.26], [8.673, 6.12, 19.108], [9.497, 8.34, 24.304], [7.096, 10.091, 22.301], [2.886, 3.561, 12.717], [0.432, 1.338, 22.774], [0.837, 6.552, 18.536], [5.688, 4.837, 22.782], [8.612, 5.954, 14.896], [3.098, 3.087, 23.878], [1.801, 4.843, 24.256], [1.34, 4.322, 15.773], [7.101, 6.582, 22.299], [3.629, 5.086, 17.134], [6.847, 10.052, 20.192], [4.572, 3.088, 22.487], [4.57, 10.09, 22.496], [9.823, 6.591, 22.491], [1.799, 1.338, 24.246], [9.496, 4.843, 24.307], [2.678, 3.284, 16.918], [8.079, 1.038, 19.569], [8.352, 6.588, 23.884], [5.686, 1.34, 22.785], [9.494, 1.333, 24.302], [8.35, 3.089, 23.889], [3.133, 8.359, 19.812], [1.846, 3.092, 22.294], [2.081, 3.022, 20.216], [0.88, 0.125, 16.645], [7.102, 3.088, 22.302], [0.552, 1.719, 20.594], [9.822, 3.092, 22.498], [6.12, 6.368, 18.452], [10.19, 4.848, 18.787], [9.816, 10.088, 22.485], [7.055, 8.337, 24.252], [4.649, 4.872, 18.758], [1.846, 10.085, 22.293], [1.85, 6.587, 22.294], [7.038, 2.916, 20.116], [7.099, 6.795, 20.171], [4.241, 1.342, 24.306], [1.928, 6.74, 20.233], [3.098, 6.587, 23.882], [0.761, 4.795, 20.592], [9.875, 1.572, 18.956], [10.071, 8.277, 18.624], [3.02, 0.901, 20.106], [8.799, 7.767, 17.088], [9.488, 4.874, 16.891], [0.437, 4.842, 22.779], [0.96, 3.148, 18.415], [1.803, 8.34, 24.251], [4.717, 1.802, 13.105], [0.204, 10.225, 18.68], [8.35, 10.087, 23.882], [7.052, 1.342, 24.261], [7.629, 6.171, 16.978], [5.87, 8.296, 20.714], [4.243, 4.833, 24.301], [0.436, 8.341, 22.776], [5.684, 8.339, 22.782], [3.292, 5.206, 20.161], [5.893, 1.379, 20.722], [6.159, 4.8, 20.572], [3.513, 3.051, 18.783], [9.484, 3.172, 14.746], [2.795, 10.117, 17.574], [2.465, 5.616, 13.952], [8.202, 8.614, 19.671], [0.769, 1.678, 12.863], [9.775, 1.324, 16.922], [8.892, 3.412, 19.474], [5.293, 10.088, 18.83], [6.427, 5.678, 14.03], [0.526, 6.464, 14.676], [7.859, 9.516, 14.848], [5.15, 9.513, 14.957], [3.955, 0.73, 14.7], [9.701, 8.157, 15.084], [6.532, 7.329, 15.756], [10.135, 4.787, 15.044], [8.462, 1.248, 15.006], [0.424, 8.06, 20.586], [8.328, 8.041, 11.219], [4.438, 8.007, 12.181], [7.213, 3.621, 13.503], [6.947, 1.83, 16.276], [0.562, 8.678, 16.701], [3.533, 10.007, 19.16], [2.171, 1.539, 15.972]]}, "run_times": ["melt and quench of 2 cells with the learned potential PET-MAD, 64 runs (167 atoms): 2,083 to 6,681 s each on 4 vCPUs (AMD EPYC, Intel Xeon).", "r²SCAN relaxation, 128 runs (167 atoms): 107 to 625 s each on 16 vCPUs (AMD EPYC, Intel Xeon).", "HSE06 single point, 4 runs (167 atoms): 434 to 575 s each on 16 vCPUs (AMD EPYC)."]}